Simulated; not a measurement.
{"formula": "HfTi3Pd12", "space_group": "P4/mmm", "property": "plasma frequency and Fermi velocity", "method": {"name": "r²SCAN", "program": "The DFT code and BoltzTraP2 26.3.1", "known_error": "In our tests on 28 metals, its plasma frequencies missed the measured ones by 13% in the median and were mostly too high, most of all in the magnets Fe and FeSn, at 1.7 and 2.6 times the measured."}, "notes": ["BoltzTraP2 interpolated the bands from 3876 irreducible k-points. The sums over the Fermi surface are at 300 K, without spin–orbit coupling. The plasma frequency is Drude's, unscreened. All electrons are taken to have one mean free path λ, which isn't calculated. Correlations that make electrons heavier are left out."], "structure": {"cell": {"a": 3.919, "c": 15.634}, "sites": [["Hf", "1a", 0, 0, 0], ["Ti", "1b", 0, 0, 0.5], ["Ti", "2g", 0, 0, 0.2535], ["Pd", "1c", 0.5, 0.5, 0], ["Pd", "1d", 0.5, 0.5, 0.5], ["Pd", "2h", 0.5, 0.5, 0.2527], ["Pd", "4i", 0, 0.5, 0.1291], ["Pd", "4i", 0, 0.5, 0.3762]], "relaxed_in": "r²SCAN", "starting_structure": "a calculated one from the Alexandria database"}, "values": {"plasma_frequency_eV": 2.23, "rms_fermi_velocity_1e5_m_per_s": 3.01, "resistivity_times_mean_free_path_1e-16_ohm_m2": 38.7, "lowest_plasma_frequency_eV": 1.84, "highest_plasma_frequency_eV": 2.4, "resistivity_times_mean_free_path_along_best_axis_1e-16_ohm_m2": 33.2, "resistivity_times_mean_free_path_along_worst_axis_1e-16_ohm_m2": 58.0}, "ground_state": {"method": "r²SCAN", "program": "dft", "energy_above_hull_meV_per_atom": 12, "magnetic_order": "none"}, "notes_on_the_results": {"notes": ["The plasma frequency is 2.40 eV in the ab plane and 1.84 along c, with a root mean square of 2.23. On their own k-mesh, these sums have 0.31 states per eV and atom at the Fermi level.", "The resistivity times λ is 33.2 × 10⁻¹⁶ Ω m² in the ab plane and 58.0 along c, with a harmonic mean of 38.7."]}, "run_times": {"this_property": ["r²SCAN single point with band energies, 19 runs (16 atoms, 196 k-points): from 13 s (bands at 44 k-points) to 87 s (bands at 554 k-points) on 16 vCPUs, summing to 12 min.", "BoltzTraP2, band interpolation and Boltzmann transport, 5 runs (16 atoms, 11 bands): from 6 s (44 irreducible k-points) to 21 s (1,467 irreducible k-points) on 4 vCPUs (AMD EPYC), summing to 54 s.", "BoltzTraP2, band interpolation and Boltzmann transport (16 atoms, 11 bands, 3,876 irreducible k-points): 81 s on 32 vCPUs (AMD EPYC).", "Together these used 4.0 vCPU-hours."]}}